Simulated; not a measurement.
{"formula": "La2AlGe2", "space_group": "C2/c", "property": "relaxed structure and formation energy", "method": {"name": "r²SCAN", "program": "dft", "known_error": "On alloys and other crystals with few anions or none in our tests, it missed measured formation enthalpies by 0.05 eV per atom and volumes by 1.5% on average. Its competing phases and elements may have used any of our builds. Put on one zero, their energies agreed within 0.13 meV per atom in nine of ten, but about one magnetic run in fifty ended in another state."}, "notes": ["A learned potential took the relaxation's first steps, and DFT finished it. No distortion of lower symmetry was looked for, except any that an order of spins or orbitals brings, so the crystal may be unstable against one.", "The hull is built from a list of measured and predicted phases of these elements, in the same method. Most of those were relaxed by a learned potential and then loosely by DFT, which in a few left the potential's cell as it was.", "The states at the Fermi level are averaged over about 0.1 eV.", "The formation energy is relative to double hcp La, fcc Al and diamond Ge."], "caution": "Some of these results are doubtful; see the notes after them.", "values": {"formation_energy_eV_per_atom": -0.801, "energy_above_hull_meV_per_atom": 58, "cohesive_energy_eV_per_atom": 4.64, "band_gap_eV": 0.0, "states_at_fermi_level_per_eV_per_atom": 0.49, "unenhanced_sommerfeld_coefficient_mJ_per_K2_per_mol_of_atoms": 1.15, "density_g_per_cm3": 6.08, "volume_Å3_per_atom": 24.56, "magnetic_order": "ferromagnetic", "kind_of_order_is_decided_in_this_method": true, "net_moment_μB_per_formula_unit": 0.67, "dimensions_of_bonding": 3, "is_polar": false, "nearest_neighbours_Å": {"Al–Ge": 2.67, "La–Ge": 3.2}, "neighbours": {"La": "6 Ge at 3.20 to 3.25 Å, 4 Al at 3.46 to 3.65 Å and 5 La at 3.72 to 3.89 Å", "Al": "4 Ge (2 at 2.67 and 2 at 2.75 Å) and 8 La at 3.46 to 3.65 Å", "Ge": "2 Al at 2.67 and 2.75 Å, 2 Ge at 2.88 and 3.21 Å and 6 La at 3.20 to 3.25 Å"}, "lowest_mixture_of_other_formulas": [{"formula": "LaAlGe", "space_group": "I4_1md", "share_of_atoms": 0.6, "formation_energy_eV_per_atom": -0.803, "structure_is_from": "the Materials Project"}, {"formula": "LaGe", "space_group": "Cmcm", "share_of_atoms": 0.4, "formation_energy_eV_per_atom": -0.942, "structure_is_from": "the Materials Project"}], "energy_above_that_mixture_meV_per_atom": 58}, "structure": {"cell": {"a": 10.604, "b": 5.965, "c": 8.025, "beta": 104.54}, "sites": [["La", "8f", 0.1468, 0.1268, 0.1472], ["Al", "4e", 0, 0.6448, 0.25], ["Ge", "8f", 0.1329, 0.3733, 0.4975]], "relaxed_in": "r²SCAN", "before_relaxation": {"source": "a calculated one, made by putting other elements into a structure from the Materials Project or the Crystallography Open Database and relaxing it with the learned potential PET-OMat", "space_group": "C2/c", "cell": {"a": 10.605, "b": 5.984, "c": 8.04, "beta": 104.45}, "sites": [["La", "8f", 0.1464, 0.1273, 0.1469], ["Al", "4e", 0, 0.6428, 0.25], ["Ge", "8f", 0.1333, 0.3721, 0.4984]]}}, "notes_on_the_results": {"notes": ["Learned potentials relaxed some other structures of this formula and put them higher, and DFT didn't calculate them, so one may still be lower. The nearest is in space group P4/mbm, and is estimated to lie about 15 meV per atom higher.", "The relaxed crystal is itself among the listed phases, one built by analogy.", "DFT often gives a metal weak moments that the real one lacks, so this one's may not be real."]}, "run_times": {"relaxation_and_ground_state": ["The learned potential PET-MAD, first guess at the structure, which DFT may not use (10 atoms): 18 s on 4 vCPUs (Intel Xeon).", "r²SCAN single point, 2 runs (10 atoms): 20 s (192 k-points, light settings) and 27 s (48 k-points, spin-polarised) on 4 vCPUs (AMD EPYC).", "r²SCAN single point, 10 runs: from 11 s (10 atoms, 400 k-points) to 57 s (10 atoms, 192 k-points, spin-polarised, light settings) on 16 vCPUs (AMD EPYC), summing to 4.0 min.", "r²SCAN relaxation, 3 runs (10 atoms): from 17 s (192 k-points, 5 steps) to 41 s (192 k-points, spin-polarised, 6 steps) on 16 vCPUs (AMD EPYC), summing to 85 s.", "r²SCAN single point with band energies (10 atoms, 400 k-points, bands at 252 k-points, spin-polarised): 58 s on 16 vCPUs (AMD EPYC).", "Together these used 1.8 vCPU-hours."]}}